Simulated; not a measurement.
{"formula": "K3Ag3Nb2S8", "space_group": "C2/c", "property": "relaxed structure and formation energy", "method": {"name": "r²SCAN+rVV10", "program": "dft"}, "notes": ["The hull is built from a list of measured and predicted phases of these elements, in the same method. Most of those were relaxed by a learned potential and then loosely by DFT, which in a few left the potential's cell as it was.", "In our tests the cohesive energies of 22 transition metals missed by 0.4 eV per atom on average, and a compound carries its elements' errors in proportion.", "A label such as K1 counts that element's sites, in the structure's order.", "The formation energy is relative to bcc K, fcc Ag, bcc Nb and orthorhombic S₈.", "Our list of phases has no other structure of this formula, so none was compared.", "r²SCAN+rVV10 puts Cu's and Ag's filled d levels too high, so such a compound's gap is typically 0.6 to 1.1 eV too narrow, and can close."], "caution": "Some of these results are doubtful; see the notes after them.", "values": {"formation_energy_eV_per_atom": -1.009, "energy_above_hull_meV_per_atom": 0, "cohesive_energy_eV_per_atom": 4.16, "band_gap_eV": 2.18, "gap_is_direct": true, "least_direct_gap_eV": 2.18, "density_g_per_cm3": 3.42, "volume_Å3_per_atom": 26.84, "magnetic_order": "none", "dimensions_of_bonding": 3, "is_polar": false, "nearest_neighbours_Å": {"Nb–S": 2.27, "Ag–S": 2.52, "K–S": 3.2}, "neighbours": {"K1": "8 S at 3.29 to 3.68 Å", "K2": "8 S at 3.20 to 3.84 Å, 1 Nb at 3.80 Å and 1 Ag at 3.82 Å [1 more S at 4.06 Å]", "Ag1 and Ag2": "4 S at 2.52 to 2.59 Å and 2 Nb at 2.96 to 2.97 Å [AgS₄, with angles of 96 to 125°]", "Nb": "4 S at 2.27 to 2.33 Å and 3 Ag (2 at 2.96 and 1 at 2.97 Å) [NbS₄ tetrahedron, angles 106 to 112°]", "S1": "1 Nb at 2.32 Å, 2 Ag at 2.52 and 2.59 Å and 3 K (1 at 3.29, 1 at 3.68 and 1 at 3.84 Å)", "S2": "1 Nb at 2.33 Å, 2 Ag at 2.52 and 2.55 Å and 2 K at 3.30 and 3.40 Å", "S3": "1 Nb at 2.29 Å, 1 Ag at 2.56 Å (Nb–S–Ag 75°) and 4 K at 3.27 to 3.50 Å", "S4": "1 Nb at 2.27 Å, 1 Ag at 2.52 Å (Nb–S–Ag 77°) and 3 K (1 at 3.20, 1 at 3.40 and 1 at 3.78 Å)"}, "lowest_mixture_of_other_formulas": [{"formula": "K2AgNbS4", "space_group": "Fddd", "share_of_atoms": 0.7, "formation_energy_eV_per_atom": -1.162, "structure_is_from": "the Materials Project"}, {"formula": "AgNbS3", "space_group": "Cmcm", "share_of_atoms": 0.188, "formation_energy_eV_per_atom": -0.812, "structure_is_by_analogy": true}, {"formula": "KAg5S3", "space_group": "P-62c", "share_of_atoms": 0.113, "formation_energy_eV_per_atom": -0.383, "structure_is_from": "the Materials Project"}], "energy_above_that_mixture_meV_per_atom": -1}, "structure": {"cell": {"a": 24.261, "b": 5.922, "c": 13.665, "beta": 118.95}, "sites": [["K", "4a", 0, 0, 0], ["K", "8f", 0.1949, 0.4068, 0.1098], ["Ag", "4e", 0, 0.6699, 0.25], ["Ag", "8f", 0.1308, 0.1855, 0.2972], ["Nb", "8f", 0.1298, 0.3132, 0.7828], ["S", "8f", 0.05, 0.4612, 0.1519], ["S", "8f", 0.0964, 0.1085, 0.8898], ["S", "8f", 0.1605, 0.0841, 0.6833], ["S", "8f", 0.2149, 0.4775, 0.4]], "relaxed_in": "r²SCAN+rVV10", "before_relaxation": {"source": "a measured one from the Crystallography Open Database", "space_group": "C2/c", "cell": {"a": 23.638, "b": 5.544, "c": 14.29, "beta": 121.14}, "sites": [["K", "4a", 0, 0, 0], ["K", "8f", 0.1899, 0.4641, 0.093], ["Ag", "4e", 0, 0.7232, 0.25], ["Ag", "8f", 0.1229, 0.2206, 0.2815], ["Nb", "8f", 0.1268, 0.2807, 0.7806], ["S", "8f", 0.039, 0.4844, 0.1587], ["S", "8f", 0.0922, 0.0481, 0.8759], ["S", "8f", 0.1571, 0.0295, 0.6865], ["S", "8f", 0.2116, 0.4732, 0.3914]]}}, "measured": ["Measured at an unlisted temperature: a = 23.638 Å, b = 5.544 Å, c = 14.290 Å and β = 121.14° (Bulletin of the Chemical Society of Japan, 2004; COD 1510015). The relaxed volume is 7.2% larger. In the measured cell, the relaxed fractional coordinates put the farthest atom 0.38 Å from its measured place. One Ag atom's 4 nearest S in the measured crystal lie at a mean of 2.35 Å, and in the relaxed one the same atoms lie at a mean of 2.55 Å. One Ag atom's 2 nearest Nb in the measured crystal lie at a mean of 2.77 Å, and in the relaxed one the same atoms lie at a mean of 2.97 Å. Either the calculation or the measurement may be at fault, since published coordinates are often much less sure than the cell."], "notes_on_the_results": {"notes": ["DFT reaches this structure both by itself and after a learned potential has taken the relaxation's first steps. No distortion of lower symmetry was looked for, except any that an order of spins or orbitals brings, so the crystal may be unstable against one.", "Its volume ends 7% larger and its cell's b ends 7% longer than in the measured structure from which it began, which is beyond the usual error.", "Through its 4 S, Ag1 shares edges with 2 Nb, and corners with 4 Ag (Ag–S–Ag 106 to 113°). Through its 4 S, Ag2 shares edges with 2 Nb, and corners with 2 Ag (Ag–S–Ag 106 to 113°). Through its 4 S, Nb shares edges with 3 Ag. That count leaves out K.", "The relaxed crystal is itself among the listed phases, one from the Materials Project, and the Materials Project or the COD lists a sample in its space group.", "No moments survive from a start with parallel spins.", "The band gap is direct, at a point near k = (0, 0.49, 0). The conduction bands are as low at the zone-boundary point k = (0.5, 0.5, 0), to within 0.01 eV. Here k is in the reciprocal axes of the conventional cell."], "on_the_method": {"known_error": "On compounds with a large volume per atom in our tests, it missed measured formation enthalpies by 0.06 eV per atom and volumes by 1.7% on average. Its competing phases and elements may have used any of our builds. Put on one zero, their energies agreed within 0.13 meV per atom in nine of ten, but about one magnetic run in fifty ended in another state."}}, "run_times": {"relaxation_and_ground_state": ["The learned potential PET-MAD, first guess at the structure, which DFT may not use (32 atoms): 23 s on 4 vCPUs (Intel Xeon).", "r²SCAN+rVV10 single point, 3 runs (32 atoms): from 16 s to 18 s (both of those: 16 k-points, spin-polarised) on 16 vCPUs (AMD EPYC), summing to 50 s.", "r²SCAN+rVV10 relaxation, 3 runs (32 atoms): from 13 s (12 k-points, 2 steps) to 27 s (16 k-points, 6 steps) on 16 vCPUs (AMD EPYC), summing to 62 s.", "r²SCAN+rVV10 single point with band energies, 3 runs (32 atoms, 16 k-points): from 15 s (bands at 11 k-points) to 33 s (bands at 60 k-points) on 16 vCPUs (AMD EPYC), summing to 71 s.", "Together these used 50 vCPU-minutes."]}}